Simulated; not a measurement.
{"property": "core-level binding energies and their shifts (XPS)", "surface": "amorphous Al₂O₃ with 7.2 OH per nm²", "species": "Si2Cl6 (hexachlorodisilane), adsorbed whole. 1 of its Si is bonded to 1 O of the surface. It accepts 1 hydrogen bond. Within the slab 1 O–H bond opened and 1 O–H bond formed.", "structure_from": "r²SCAN+rVV10 in our DFT code relaxed it, after a search with a learned potential. It's the lowest structure found in which the adsorbate stays whole, and its reactions, which may lead lower, weren't searched for. In that functional it lies at -1.37 eV from the clean slab and the free adsorbate.", "series": ["Core levels after adsorption of Si2Cl6 on hydroxylated amorphous oxides, changing the oxide"], "slab": "The slab was cut from a glass that the learned potential PET-MAD-S 1.6 quenched from the melt, and that r²SCAN+rVV10 relaxed to zero stress. Its lower part is held, and carries three split water molecules. That potential placed the water, and annealed the slab, and r²SCAN+rVV10 then chose among several forms. Here its cell has 36 Al, 61 O, 14 H, 2 Si and 6 Cl in all, on 1.11 nm², which makes 0.90 of the added species per nm². This is one patch of 1.1 nm² of one glass, whose sites differ from each other and from other patches'. The clean face is metastable, as a rearranged form of a slab of 111 atoms lies about 1.0 eV lower in r²SCAN+rVV10.", "definition": "A binding energy is the energy that takes one electron out of that atom's core shell, with the other electrons relaxed and the nuclei held, as in the main line of an X-ray photoelectron spectrum (XPS). It counts from the clean face's vacuum level, with the substrate's own lines held where they are on the clean face, as spectra are aligned in practice. A measured spectrum counts from the sample's Fermi level, and so lies several eV lower, so it's the distances between the lines here, the substrate's included, that compare with one. A shift is this line less the other, so that a positive one is a higher binding energy. Its initial-state part is the change in the depth of the shell's Kohn–Sham level without a hole, and its final-state part is the rest, which is negative where the hole is better screened. Satellites, multiplets and vibrations are left out.", "method": "Plane-wave PAW DFT in VASP 6.6.1, in r²SCAN, HSE06 and PBEsol, all on that one structure, with a cutoff of 450 eV, real-space projectors, Gaussian smearing of 0.05 eV, the Γ point, and the Coulomb kernel cut off across the vacuum. The PAW files are Al_GW, O, H, Si_GW and Cl_GW. Each energy is the difference of two self-consistent total energies, with and without the hole (ΔSCF). The hole is spherical and has no spin, and the rest of the core is frozen. The runs have no spin. The electron leaves the slab. Our own classical correction turns the thin slab, with a hole in every cell, into a thick solid with one hole. It treats the hole as a charge in a layered dielectric (after Komsa and Pasquarello, Phys. Rev. Lett. 110, 095505, 2013), whose permittivity is the slab's own answer to a field in r²SCAN. With a hole the bands' fillings are held, with few or no empty bands, so VASP's warnings of too few bands and of their order are expected. The energy is minimised until a step gains under 3 meV, or for at most 16 steps (twice, if those still gain over 30), in PBEsol from the ground state's orbitals, and then in each other functional from the last one's. That aims at the state which grows out of the ground state, though where the hole pulls an empty level down, electrons can drift into it. Charges are Bader's, from critic2, and count the hole's own. They're only a rough guide to a shift, since a hole makes its atom's basin swell, and the border between two atoms of one element moves easily. So a species' gain of Bader electrons overstates what the hole draws from the slab, most of all where its atom is bonded to the surface. A bond here is a distance within about 0.4 Å of the sum of two covalent radii.", "scale": "The calculation gives only differences, so each functional is made to match one measured line of each element, which no shift depends on: Si 2p3/2 at 107.1 eV in SiH4 gas (our estimate from the 107.3 eV that Ozaki et al., 2016 give for Si 2p, which we take for the doublet's centre); Cl 2p3/2 at 207.39 eV in HCl gas (as given by Beach, 1985); O 1s at 539.9 eV in H2O gas (as given by Ozaki et al., 2016); Al 2p3/2 at 72.7 eV from the Fermi level in aluminium (as given by Preobrajenski et al., 2021), with HSE06 made to match r²SCAN on AlCl3 gas instead. ", "known_errors": "Our lab check was on OH, water and small molecules on oxides, half of them on TiO₂. r²SCAN missed 14 measured shifts between two lines of one element in one sample by 0.30 eV on average, or 11% of their mean size (HSE06 by 0.31 eV and PBEsol by 0.29 eV), and by 1.1 at most, and had the right sign in 14 of the 14 of 0.2 eV or more. It missed 4 distances between lines of unlike elements by 0.34 eV on average, or 0.16% (HSE06 by 0.26 eV and PBEsol by 0.53 eV), and by 0.5 at most. That met our own marks. It had no case like this one, with such a species on this sort of substrate, so these values' errors may be larger. The scale of Al is set in a metallic crystal, and carries over to other materials less well. On such scales r²SCAN's binding energies of gases were off from measurements by -0.1 to +0.1 eV for Sn, -1.2 to -0.3 eV for Ti, -1.1 to -0.3 eV for Cr, +0.3 to +0.4 eV for Fe and +0.2 to +0.9 eV for Co (at most 0.3%), and no other element was tested. A distance between such a line and another element's has that error too, and shifts between like compounds should be surer. On the molecules by which we chose the PAW files, r²SCAN's shifts differed on average from those of all-electron PySCF, whose whole core relaxes, by 0.18 eV for Si (7%; 6 molecules; 0.11 eV in the final-state part alone), 0.09 eV for Cl (3%; 7 molecules; 0.03 eV in the final-state part alone), 0.03 eV for O (2%; 8 molecules; 0.05 eV in the final-state part alone) and 0.15 eV for Al (6%; 6 molecules; 0.09 eV in the final-state part alone). In tests on a few insulators and semiconductors, a line moved by 0.03 eV on average and 0.16 at most with the holes twice as far apart, at the same coverage (21 holes, in PBEsol); by 0.03 eV on average and 0.10 at most with a thicker slab (9 holes, in PBEsol); by 0.01 eV on average and 0.08 at most with a finer k-mesh (15 holes, in PBEsol); by 0.03 eV on average and 0.13 at most with a cutoff of 600 eV and exact projectors (9 holes, in r²SCAN). Between our thin slabs of one compound, the distance of the substrate's own lines from each other varies by up to about 0.4 eV (0.7 in SrTiO₃). No shift of a surface species from a free molecule was checked against measurements, and such a one also has the error of the face's vacuum level. The lines are for this coverage, and include the field of the species in the other cells. In three PBEsol tests outside metals, a quarter of the coverage moved a line by 0.14 to 0.37 eV, or 14 to 27% of the species' change to the vacuum level. A line also depends on its structure: bonds 0.02 Å shorter moved one molecule's Hf 4f by 0.22 eV.", "substrate": {"about": "Its own lines are of a hole on one atom near the clean slab's middle, which is only 5 Å under its outermost atoms, moved by their initial-state shifts to the mean of that element's atoms there.", "binding_energy_eV": {"Al 2p3/2": {"r²SCAN": 79.2, "HSE06": 79.16, "PBEsol": 78.93}, "O 1s": {"r²SCAN": 536.03, "HSE06": 535.99, "PBEsol": 536.04}}, "standard_deviation_of_those_atoms'_levels_in_r²SCAN_eV": {"Al": 0.38, "O": 0.44}, "electronic_permittivity_in_the_slab's_middle_in_r²SCAN": 2.8, "change_of_the_vacuum_level_from_the_clean_face's_in_r²SCAN_eV": 0.85}, "lines": [{"line": "Si 2p3/2", "atom": "Si1", "which_is": "Si in Si2Cl6, bonded to 3 Cl and Si, and to O of the surface", "atoms_like_it_with_itself": 1, "bond_lengths_ang": {"Cl": [2.06, 2.21, 2.23], "Si": [2.37], "surface O": [1.74]}, "height_over_the_clean_face's_outermost_heavy_atom_ang": 0.9, "binding_energy_eV": {"r²SCAN": 107.91, "HSE06": 108.03, "PBEsol": 107.69}, "shifts": [{"from": "free Si2Cl6's Si bonded to 3 Cl and Si", "eV": {"r²SCAN": -1.28, "HSE06": -1.26, "PBEsol": -1.36}, "initial-state_part_in_r²SCAN_eV": -0.42, "final-state_part_in_r²SCAN_eV": -0.86}], "in_r²SCAN": {"bader_charge_without_and_with_the_hole_e": [2.39, 1.52], "species'_gain_of_bader_electrons_with_the_hole": 0.22, "correction_for_the_hole's_images_already_included_eV": 3.15}}, {"line": "Cl 2p3/2", "atom": "Cl2", "which_is": "Cl in Si2Cl6, bonded to Si", "atoms_like_it_with_itself": 2, "bond_lengths_ang": {"Si": [2.21]}, "height_over_the_clean_face's_outermost_heavy_atom_ang": 2.4, "binding_energy_eV": {"r²SCAN": 203.82, "HSE06": 203.81, "PBEsol": 203.81}, "shifts": [{"from": "free Si2Cl6's Cl bonded to Si", "eV": {"r²SCAN": -2.64, "HSE06": -2.66, "PBEsol": -2.61}, "initial-state_part_in_r²SCAN_eV": -1.73, "final-state_part_in_r²SCAN_eV": -0.91}], "in_r²SCAN": {"bader_charge_without_and_with_the_hole_e": [-0.74, 0.01], "species'_gain_of_bader_electrons_with_the_hole": 0.1, "range_of_the_like_atoms'_initial-state_shifts_from_this_one_eV": [0.0, 0.19], "correction_for_the_hole's_images_already_included_eV": 3.25}}, {"line": "Cl 2p3/2", "atom": "Cl3", "which_is": "Cl in Si2Cl6, bonded to Si", "atoms_like_it_with_itself": 4, "bond_lengths_ang": {"Si": [2.03]}, "height_over_the_clean_face's_outermost_heavy_atom_ang": 3.4, "binding_energy_eV": {"r²SCAN": 204.8, "HSE06": 204.8, "PBEsol": 204.73}, "shifts": [{"from": "free Si2Cl6's Cl bonded to Si", "eV": {"r²SCAN": -1.65, "HSE06": -1.66, "PBEsol": -1.69}, "initial-state_part_in_r²SCAN_eV": -0.91, "final-state_part_in_r²SCAN_eV": -0.74}], "in_r²SCAN": {"bader_charge_without_and_with_the_hole_e": [-0.73, 0.03], "species'_gain_of_bader_electrons_with_the_hole": 0.08, "range_of_the_like_atoms'_initial-state_shifts_from_this_one_eV": [-0.01, 0.24], "correction_for_the_hole's_images_already_included_eV": 3.34}}, {"line": "Si 2p3/2", "atom": "Si4", "which_is": "Si in Si2Cl6, bonded to 3 Cl and Si", "atoms_like_it_with_itself": 1, "bond_lengths_ang": {"Cl": [2.03, 2.06, 2.08], "Si": [2.37]}, "height_over_the_clean_face's_outermost_heavy_atom_ang": 1.4, "binding_energy_eV": {"r²SCAN": 107.61, "HSE06": 107.73, "PBEsol": 107.43}, "shifts": [{"from": "free Si2Cl6's Si bonded to 3 Cl and Si", "eV": {"r²SCAN": -1.57, "HSE06": -1.57, "PBEsol": -1.62}, "initial-state_part_in_r²SCAN_eV": -0.72, "final-state_part_in_r²SCAN_eV": -0.85}], "in_r²SCAN": {"bader_charge_without_and_with_the_hole_e": [2.04, 1.38], "species'_gain_of_bader_electrons_with_the_hole": 0.09, "correction_for_the_hole's_images_already_included_eV": 3.19}}, {"line": "O 1s", "atom": "O5", "which_is": "surface O bonded to H and Al, and to Si of the species", "atoms_like_it_with_itself": 1, "bond_lengths_ang": {"H": [0.97], "Al": [1.89], "species Si": [1.74]}, "height_over_the_clean_face's_outermost_heavy_atom_ang": -0.1, "binding_energy_eV": {"r²SCAN": 538.75, "HSE06": 538.73, "PBEsol": 538.62}, "shifts": [{"from": "the substrate's own line", "eV": {"r²SCAN": 2.72, "HSE06": 2.74, "PBEsol": 2.58}, "initial-state_part_in_r²SCAN_eV": 2.25, "final-state_part_in_r²SCAN_eV": 0.47}], "in_r²SCAN": {"bader_charge_without_and_with_the_hole_e": [-1.5, null], "correction_for_the_hole's_images_already_included_eV": 3.07}}, {"line": "O 1s", "atom": "O6", "which_is": "surface O bonded to H and 2 Al", "atoms_like_it_with_itself": 1, "bond_lengths_ang": {"H": [1.01], "Al": [1.78, 1.8]}, "hydrogen_bonds": ["donated to O, 1.63 Å from the H"], "height_over_the_clean_face's_outermost_heavy_atom_ang": -2.5, "binding_energy_eV": {"r²SCAN": 537.86, "HSE06": 537.84, "PBEsol": 537.75}, "shifts": [{"from": "the substrate's own line", "eV": {"r²SCAN": 1.83, "HSE06": 1.85, "PBEsol": 1.7}, "initial-state_part_in_r²SCAN_eV": 1.36, "final-state_part_in_r²SCAN_eV": 0.47}], "in_r²SCAN": {"bader_charge_without_and_with_the_hole_e": [-1.57, -0.92], "correction_for_the_hole's_images_already_included_eV": 2.84}}, {"line": "O 1s", "atom": "O7", "which_is": "surface O bonded to 3 Al", "atoms_like_it_with_itself": 1, "bond_lengths_ang": {"Al": [1.78, 1.8, 1.9]}, "hydrogen_bonds": ["accepted from O, 1.63 Å from the H"], "height_over_the_clean_face's_outermost_heavy_atom_ang": -2.9, "binding_energy_eV": {"r²SCAN": 535.99, "HSE06": 535.95, "PBEsol": 536.04}, "shifts": [{"from": "the substrate's own line", "eV": {"r²SCAN": -0.04, "HSE06": -0.04, "PBEsol": 0.0}, "initial-state_part_in_r²SCAN_eV": -0.08, "final-state_part_in_r²SCAN_eV": 0.04}], "in_r²SCAN": {"bader_charge_without_and_with_the_hole_e": [-1.64, -0.94], "correction_for_the_hole's_images_already_included_eV": 2.83}}], "agreement_of_the_functionals": {"shifts_whose_sign_they_agree_on": 6, "shifts_whose_sign_they_disagree_on": 0, "other_shifts_within_0.1_eV_of_zero_in_one_or_more": 1, "their_mean_span": "0.08 eV, or 5% of the shifts' mean size"}, "clean_face's_top_atoms'_binding_energies_in_r²SCAN_eV": ["O bonded to H and 2 Al, 1.3 Å deep: 537.32", "O bonded to H and 2 Al, 2.4 Å deep: 537.54", "O bonded to H and Al, 0.0 Å deep: 536.31", "O bonded to H and Al, 0.5 Å deep: 537.19", "O bonded to H and 3 Al, 2.9 Å deep: 537.35", "O bonded to 3 Al, 2.8 Å deep: 535.97", "O bonded to 3 Al, 2.8 Å deep: 536.76", "O bonded to 2 Al, 2.5 Å deep: 535.84"], "structure": {"about": "In Å, with z along the outward normal. The atoms with lines are numbered, and the rest of the species and the slab's nearest atoms follow.", "cell_ang": [[10.363, 0.0, 0.0], [-0.074, 10.699, 0.0], [0.0, 0.0, 25.0]], "atoms": ["Si1 0.00 0.00 0.00", "Cl2 -0.57 1.58 1.45", "Cl3 2.63 0.63 2.47", "Si4 2.25 0.55 0.48", "O5 -1.19 0.71 -1.05", "O6 1.58 1.63 -3.44", "O7 -0.83 0.80 -3.87", "Cl 0.66 -1.18 -1.77", "Cl -0.78 -1.61 1.03", "Cl 2.66 2.39 -0.35", "Cl 3.68 -0.76 -0.28", "H -1.52 1.51 -0.60", "H 0.65 1.25 -3.35", "Al -1.64 2.30 -4.40", "Al 1.27 3.31 -3.93", "Al -0.59 -0.87 -4.50", "Al 2.51 0.45 -4.43", "Al -2.21 0.41 -2.62", "O -2.01 -1.25 -3.34", "O -2.72 2.09 -2.85", "H -4.40 -0.19 -1.27", "O -0.43 3.45 -3.65", "H 2.88 -2.59 -2.37", "H -2.34 -3.14 -0.60", "O 1.30 -0.63 -4.97", "O 3.49 1.51 -5.41", "O -1.61 -0.78 -6.02", "O -3.68 -0.49 -1.85", "O -1.28 2.48 -6.26", "O 1.48 3.56 -5.66", "O 2.51 4.46 -3.35", "O 4.07 -0.18 -3.73", "O -3.74 1.00 -5.00", "O 2.93 -2.76 -3.33", "H -0.09 -4.33 -2.15"]}, "run_times": ["the ground state of a slab in VASP, in PBEsol and then r²SCAN and then HSE06, with its answer to a field (119 atoms): 856 s on 16 vCPUs (Intel Xeon).", "a core hole of a slab in VASP, in PBEsol and then r²SCAN and then HSE06, 7 runs (119 atoms): 485 to 818 s each on 16 vCPUs (AMD EPYC)."]}